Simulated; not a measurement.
{"material": "amorphous SiO₂/largely crystalline HfO₂ with an oxide layer of 50% Ge and 50% La, at 3.6×10¹⁴ cations/cm²", "family": "thinner and thicker dipole layers between amorphous silica and largely crystalline hafnia", "design": {"dopant": "La", "codopant": "Ge", "share": 50, "cations": 4}, "added_cations_1e14_per_cm2": {"Ge": 1.81, "La": 1.81}, "method": "Learned potentials made this structure. NEP89 quenched the two films, and PET-MAD relaxed them, and then, with every mass set to 25 u, melted the middle of the stack at 5000 K, held it at 3200 K for 4.5 ps, cooled it to 1400 K in 9 ps and then to 100 K, and relaxed it. r²SCAN at 500 eV (PAW, Γ point, dipole correction) then relaxed it for up to 12 steps, towards 0.12 eV/Å. Atoms tagged 0 stayed where the potentials put them, and those tagged 2 moved as one body. The undoped stacks' and crystalline oxides' values were calculated beforehand in the DFT code, with the same PAW files. A threshold shift is the vacuum step of a blank, which is the same stack with a layer of HfO₂, less this stack's. The blank's layer has as many cations as this one. What HSE06 adds to the blank is taken from a blank with eight. No cell was tested for whether bonds still join the silica to the hafnia.", "check_against_measurements": "At this dose the method failed its check. With La, Al and Y, mean shifts from the blank were 0.165 V off, where predicting no shift gives 0.166, though the three came out in the measured order. From the stack with no layer, which wasn't the check's zero, they were 0.05 V off. The measured values were interpolated or scaled from other doses, and the other elements and quantities are unchecked at this one. No measured shift was compared for Ge. Measured with La alone, in other stacks: −55 mV for each 10¹⁴/cm² (Suarez-Segovia et al., IEEE Electron Device Letters), and −0.35 V from a cap of unknown dose (Sato et al., VLSI Symposium 2008).", "limits": "There is no silicon channel, gate metal or fixed charge, and the layer was put at the interface by hand. The potentials have no explicit long-range electrostatics. PET-MAD's energies favour large dipoles more than r²SCAN's do, so it probably exaggerates differences between layers. The slab's free faces can set its gap. The melt's height is fixed by an assumed volume for each oxide, which the added thickness mostly repeats.", "note": "This is one small glass. Its step scatters from glass to glass by 0.6 to 1.2 V, depending on the layer, so only the mean of many is a prediction. A state's shares are as the DFT code divides it among the atoms, and another division would give other shares.", "zero_of_the_shifts": "The blank only adds HfO₂ to HfO₂, which should shift nothing, yet its vacuum step lies 0.21 ± 0.05 V from that of the stack with no layer, for an unknown cause. So the zero of these shifts is unsure by about that much, and those from the blank were mostly more negative than the measured ones.", "threshold_shift_of_all_cells_V": {"mean": -0.225, "standard_error": 0.069, "cells": 127, "mean_from_the_stack_with_no_layer": -0.007}, "r2SCAN": {"vacuum_step_hafnia_less_silica_eV": -0.627, "slab_gap_eV": 3.697, "highest_filled_state_shares": {"O": 0.95, "Si": 0.0, "Hf": 0.05, "La": 0.01, "Ge": 0.0}, "lowest_empty_state_shares": {"O": 0.51, "Si": 0.11, "Hf": 0.01, "La": 0.0, "Ge": 0.36}, "threshold_shift_V": -0.295, "largest_force_left_eV_per_angstrom": 0.09, "dopants": {"Ge": {"effective_coordination_number": 3.96, "oxygen_bond_angstrom": 1.769, "share_of_its_oxygens_on_Si": 0.62, "share_of_its_oxygens_on_Hf": 0.38}, "La": {"effective_coordination_number": 4.53, "oxygen_bond_angstrom": 2.362, "share_of_its_oxygens_on_Si": 0.55, "share_of_its_oxygens_on_Hf": 0.73}}, "Si_O_Si_bridges": 41, "oxygens_on_one_Si": 14, "O_O_bonds": 0}, "structure_from_the_learned_potentials": {"cell_angstrom": [10.5, 10.5, 28.0], "elements": "O O Si Si Si O O O Si O O Si O O Si O Si O Si Si O O O O O Si O Si O O O O Si O Si Si O O Si O O O O Si O O O O O O Si O O Si O O O O O O Si O Si O Si Si O O O Si Si O O O O O O O Hf O O Hf O Hf O Hf Hf O Hf O Hf Hf O O Hf O O O Hf O O O O O O Hf O O Hf O O Hf O O Hf O Hf O Hf O Hf Hf Hf O Hf O Hf O O O Hf O O O O O O O O O Hf O O Hf O O O O La Ge La O O Ge O", "tags": "11100011100110011011101000011110000000100010011110101111001111101011100022111121112122111221121122212221122111211111211112212211121212112211111211111111111", "positions_angstrom": [[3.696, 0.674, 10.063], [6.624, 2.753, 12.728], [3.125, 6.109, 12.871], [5.177, 0.056, 6.829], [10.236, 8.836, 7.215], [8.065, 0.122, 8.528], [2.201, 2.688, 10.218], [9.098, 0.209, 10.895], [5.696, 2.632, 11.441], [1.141, 4.42, 7.608], [4.697, 5.555, 5.648], [0.164, 3.587, 12.788], [10.068, 1.442, 15.378], [2.021, 5.082, 5.244], [1.091, 3.98, 6.042], [0.23, 8.188, 11.23], [4.243, 8.884, 12.184], [6.965, 6.523, 6.792], [8.817, 9.738, 9.623], [5.019, 5.088, 9.465], [1.126, 6.175, 9.585], [5.476, 10.496, 8.392], [8.22, 6.536, 9.248], [4.266, 1.364, 6.43], [8.49, 2.088, 6.799], [3.159, 6.142, 5.774], [2.283, 10.496, 5.458], [5.167, 0.082, 9.96], [3.015, 5.838, 14.474], [1.245, 0.132, 10.356], [5.678, 6.53, 9.876], [9.384, 10.019, 6.419], [2.674, 8.983, 5.972], [4.204, 9.258, 6.549], [2.622, 1.268, 6.442], [8.585, 3.684, 6.455], [8.774, 4.814, 7.636], [2.877, 6.382, 7.361], [2.265, 1.147, 9.617], [6.706, 0.15, 6.222], [2.934, 7.616, 5.09], [1.292, 8.655, 6.803], [9.67, 2.357, 12.435], [8.154, 0.487, 6.95], [1.854, 2.555, 5.863], [7.617, 8.736, 10.085], [3.235, 4.814, 11.903], [5.026, 9.162, 10.762], [5.564, 3.908, 10.453], [9.471, 7.399, 7.022], [2.844, 3.228, 11.644], [7.084, 4.106, 5.864], [5.74, 4.807, 15.067], [9.458, 0.725, 12.385], [6.088, 1.213, 10.697], [4.223, 7.236, 12.478], [10.009, 3.853, 5.609], [5.543, 4.683, 8.012], [2.636, 9.187, 12.044], [7.447, 6.789, 11.821], [7.162, 7.167, 10.31], [1.584, 6.644, 12.72], [1.145, 9.554, 11.582], [2.164, 1.002, 8.002], [5.827, 3.847, 16.396], [2.068, 5.464, 8.424], [10.372, 4.895, 11.811], [3.385, 4.987, 9.322], [4.164, 2.405, 12.064], [8.352, 6.4, 7.654], [6.032, 5.204, 6.538], [10.206, 9.215, 8.795], [9.373, 3.29, 21.265], [1.867, 10.15, 20.646], [10.105, 1.807, 19.171], [1.655, 2.961, 12.69], [4.109, 10.137, 18.781], [7.402, 3.531, 16.793], [3.309, 8.551, 21.095], [0.21, 3.994, 14.415], [5.031, 1.895, 19.097], [8.687, 5.103, 17.699], [9.951, 8.634, 22.91], [5.964, 3.522, 20.191], [1.898, 1.555, 22.571], [3.078, 1.514, 20.908], [6.332, 9.017, 16.47], [5.065, 5.589, 20.102], [3.829, 1.278, 17.501], [4.127, 3.332, 21.061], [8.684, 1.371, 21.061], [0.701, 0.044, 18.792], [4.64, 10.216, 16.31], [6.808, 4.706, 21.806], [5.927, 0.012, 19.935], [2.256, 1.739, 19.048], [9.764, 6.984, 21.024], [7.21, 7.697, 22.836], [5.935, 6.57, 21.885], [8.442, 0.237, 13.551], [9.878, 10.125, 20.77], [1.502, 3.506, 20.772], [1.978, 8.602, 22.725], [7.698, 4.349, 19.316], [10.48, 6.139, 17.016], [0.624, 6.877, 22.485], [1.721, 6.766, 20.786], [1.873, 2.936, 16.766], [5.922, 7.065, 18.924], [10.17, 5.101, 19.247], [1.89, 4.981, 22.794], [3.077, 8.841, 17.561], [7.411, 0.472, 16.183], [7.37, 6.556, 17.534], [9.423, 9.932, 15.305], [9.894, 3.389, 17.154], [8.717, 5.194, 21.026], [4.849, 7.717, 17.334], [0.992, 3.401, 18.736], [5.555, 7.547, 15.085], [1.284, 6.602, 18.643], [3.021, 5.127, 21.086], [0.509, 3.339, 22.466], [2.452, 6.969, 16.745], [8.38, 8.493, 21.431], [9.893, 1.374, 22.753], [0.711, 6.72, 15.177], [9.522, 6.274, 14.448], [5.026, 2.437, 16.203], [7.377, 10.287, 21.429], [4.391, 6.213, 15.953], [9.914, 5.164, 22.806], [6.777, 2.123, 21.228], [5.394, 8.342, 20.648], [7.449, 6.902, 20.36], [3.226, 7.692, 19.24], [3.939, 6.717, 22.146], [4.305, 10.474, 21.333], [4.965, 9.785, 13.283], [2.089, 0.102, 17.205], [8.528, 1.584, 17.474], [0.342, 10.385, 12.75], [5.049, 4.865, 17.431], [0.685, 10.224, 22.359], [2.38, 4.923, 18.95], [6.652, 9.089, 18.507], [9.69, 10.386, 17.387], [0.421, 8.632, 15.189], [7.364, 6.491, 13.991], [0.614, 6.444, 11.239], [6.08, 1.055, 14.144], [7.594, 1.094, 19.077], [7.964, 8.579, 15.355], [0.448, 2.863, 15.747], [1.04, 8.595, 18.428]]}, "structure_after_r2SCAN": {"cell_angstrom": [10.5, 10.5, 28.0], "elements": "O O Si Si Si O O O Si O O Si O O Si O Si O Si Si O O O O O Si O Si O O O O Si O Si Si O O Si O O O O Si O O O O O O Si O O Si O O O O O O Si O Si O Si Si O O O Si Si O O O O O O O Hf O O Hf O Hf O Hf Hf O Hf O Hf Hf O O Hf O O O Hf O O O O O O Hf O O Hf O O Hf O O Hf O Hf O Hf O Hf Hf Hf O Hf O Hf O O O Hf O O O O O O O O O Hf O O Hf O O O O La Ge La O O Ge O", "tags": "11100011100110011011101000011110000000100010011110101111001111101011100022111121112122111221121122212221122111211111211112212211121212112211111211111111111", "positions_angstrom": [[3.682, 0.645, 10.067], [6.645, 2.738, 12.698], [3.128, 6.077, 12.81], [5.177, 0.056, 6.829], [10.236, 8.836, 7.215], [8.065, 0.122, 8.528], [2.219, 2.684, 10.184], [9.104, 0.198, 10.875], [5.706, 2.636, 11.423], [1.141, 4.42, 7.608], [4.697, 5.555, 5.648], [0.17, 3.556, 12.742], [10.065, 1.354, 15.296], [2.021, 5.082, 5.244], [1.091, 3.98, 6.042], [0.224, 8.184, 11.214], [4.229, 8.859, 12.152], [6.965, 6.523, 6.792], [8.817, 9.728, 9.615], [5.015, 5.094, 9.46], [1.13, 6.186, 9.569], [5.476, 10.496, 8.392], [8.229, 6.538, 9.239], [4.266, 1.364, 6.43], [8.49, 2.088, 6.799], [3.159, 6.142, 5.774], [2.283, 10.496, 5.458], [5.158, 0.076, 9.956], [3.04, 5.753, 14.392], [1.23, 0.137, 10.35], [5.673, 6.543, 9.843], [9.384, 10.019, 6.419], [2.674, 8.983, 5.972], [4.204, 9.258, 6.549], [2.622, 1.268, 6.442], [8.585, 3.684, 6.455], [8.774, 4.814, 7.636], [2.877, 6.382, 7.361], [2.261, 1.138, 9.613], [6.706, 0.15, 6.222], [2.934, 7.616, 5.09], [1.292, 8.655, 6.803], [9.673, 2.331, 12.39], [8.154, 0.487, 6.95], [1.854, 2.555, 5.863], [7.609, 8.733, 10.073], [3.228, 4.793, 11.839], [5.024, 9.149, 10.739], [5.57, 3.926, 10.453], [9.471, 7.399, 7.022], [2.851, 3.209, 11.615], [7.084, 4.106, 5.864], [5.743, 4.731, 14.971], [9.456, 0.705, 12.366], [6.077, 1.217, 10.67], [4.207, 7.212, 12.409], [10.009, 3.853, 5.609], [5.543, 4.683, 8.012], [2.63, 9.183, 12.021], [7.459, 6.746, 11.773], [7.157, 7.163, 10.284], [1.589, 6.628, 12.688], [1.138, 9.545, 11.564], [2.164, 1.002, 8.002], [5.838, 3.772, 16.296], [2.068, 5.464, 8.424], [10.404, 4.856, 11.754], [3.386, 4.985, 9.305], [4.177, 2.401, 12.045], [8.352, 6.4, 7.654], [6.032, 5.204, 6.538], [10.206, 9.215, 8.795], [9.385, 3.149, 21.152], [1.879, 10.009, 20.533], [10.128, 1.681, 19.049], [1.663, 2.926, 12.654], [4.103, 10.017, 18.688], [7.413, 3.436, 16.66], [3.322, 8.41, 20.982], [0.216, 3.939, 14.37], [5.062, 1.768, 18.967], [8.702, 4.985, 17.587], [9.964, 8.493, 22.797], [5.98, 3.382, 20.089], [1.91, 1.414, 22.458], [3.091, 1.373, 20.795], [6.343, 8.929, 16.381], [5.084, 5.454, 20.0], [3.833, 1.175, 17.389], [4.139, 3.191, 20.948], [8.697, 1.23, 20.948], [0.716, -0.088, 18.678], [4.673, 10.147, 16.224], [6.821, 4.566, 21.693], [5.943, -0.125, 19.827], [2.28, 1.62, 18.938], [9.776, 6.843, 20.911], [7.223, 7.556, 22.723], [5.947, 6.43, 21.772], [8.424, 0.194, 13.5], [9.89, 9.984, 20.657], [1.515, 3.365, 20.659], [1.991, 8.461, 22.612], [7.709, 4.212, 19.193], [10.491, 6.024, 16.907], [0.636, 6.736, 22.372], [1.733, 6.625, 20.673], [1.904, 2.812, 16.664], [5.94, 6.921, 18.812], [10.177, 4.977, 19.147], [1.902, 4.84, 22.681], [3.092, 8.724, 17.474], [7.415, 0.378, 16.108], [7.388, 6.438, 17.404], [9.452, 9.824, 15.221], [9.921, 3.285, 17.06], [8.73, 5.053, 20.913], [4.861, 7.626, 17.254], [1.013, 3.277, 18.632], [5.547, 7.466, 15.002], [1.276, 6.477, 18.545], [3.034, 4.986, 20.973], [0.522, 3.198, 22.353], [2.464, 6.865, 16.633], [8.392, 8.352, 21.318], [9.906, 1.233, 22.64], [0.739, 6.63, 15.074], [9.564, 6.227, 14.306], [5.02, 2.373, 16.099], [7.39, 10.146, 21.316], [4.394, 6.128, 15.873], [9.926, 5.024, 22.693], [6.786, 1.979, 21.115], [5.407, 8.201, 20.535], [7.463, 6.768, 20.247], [3.231, 7.549, 19.136], [3.952, 6.576, 22.033], [4.318, 10.334, 21.22], [4.954, 9.728, 13.267], [2.099, -0.024, 17.099], [8.549, 1.472, 17.379], [0.338, 10.366, 12.742], [5.076, 4.781, 17.349], [0.698, 10.083, 22.246], [2.389, 4.802, 18.829], [6.674, 8.962, 18.407], [9.701, 10.258, 17.28], [0.454, 8.539, 15.109], [7.375, 6.408, 13.936], [0.599, 6.435, 11.221], [6.078, 1.011, 14.097], [7.624, 0.952, 18.977], [7.987, 8.49, 15.277], [0.466, 2.76, 15.661], [1.055, 8.469, 18.349]]}, "run_times": ["melt and quench of 2 cells with the learned potential PET-MAD, 64 runs (155 atoms): 2,180 to 5,433 s each on 4 vCPUs (AMD EPYC, Intel Xeon).", "r²SCAN relaxation, 128 runs (155 atoms): 104 to 811 s each on 16 vCPUs (AMD EPYC, Intel Xeon).", "HSE06 single point, 4 runs (155 atoms): 494 to 588 s each on 16 vCPUs (AMD EPYC)."]}